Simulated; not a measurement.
{"property": "adsorption energy", "adsorbate": "N2", "adsorbate_name": "nitrogen", "adsorbate_formula": "N2", "surface": "bare monoclinic HfO₂(001)", "series": ["Adsorption of light diatomic gases on bare monoclinic HfO₂(001), changing the molecule", "Adsorption of N2 on monoclinic HfO₂(001), changing how the surface is ended"], "definition": "The energy of the slab with one adsorbate, less those of the relaxed clean slab and the free adsorbate, so that a negative one means binding. It has no zero-point, thermal or spin–orbit term.", "method": "Plane-wave PAW DFT, with a dipole correction and Gaussian smearing of 0.01 eV, extrapolated to none. r²SCAN+rVV10 relaxed the slabs at a cutoff of 570 eV with the Γ point. rev-vdW-DF2, RPBE-D3, HSE06-D3 and ωB97M-V are self-consistent single points on those structures, at 510 eV (570 for ωB97M-V). D3 is the dftd3 library's, with zero damping for RPBE and Becke–Johnson damping for HSE06. The free adsorbate is in a box, at Γ. The DFT code's cutoffs are the middle of a smooth edge, and its single points have its search for lower electronic states. The slab's runs have no spin, and that with the adsorbate was tested for a magnetic state.", "slab": "The slab was cut from the bulk crystal, with 4 trilayers, of which the lowest is held. Its back is bare and relaxed. Its cell has 64 O and 32 Hf, and one adsorbate on one side, which is 0.95 per nm².", "search": "The learned potential PET-MAD with D3 proposed poses from 80 starts and 24 further moves. DFT took a few steps in 6 trials, and went on to relax 2. The search was for the whole molecule, and didn't look for its reactions, whose products may lie much lower. Starts were put in contact, so a barrier may lie between the gas and a structure here.", "known_errors": "Against 25 measured energies of small molecules on bare MgO, TiO₂ and ZnO, r²SCAN+rVV10 passed our check. It missed them by 0.12 eV on average (20% of their mean), always binding too strongly, and changes between like cases by 0.08 eV (23%). The other methods' errors in the energies were 9% in rev-vdW-DF2, 17% in RPBE-D3, 24% in HSE06-D3 and 19% in ωB97M-V. In 76 adsorptions of molecules on silicon and, less often, its oxide and nitride, mostly weak ones, the mean differences from our values corrected to CCSD(T) were 8% (0.05 eV) for r²SCAN+rVV10, 10% for rev-vdW-DF2, 12% for ωB97M-V, 15% for RPBE-D3 and 17% for HSE06-D3. In 70 random cases, two searches that were at least as thorough as this one differed by over 0.05 eV in five (by up to 1.2 eV, or about 50%), and in a sixth only one of them found a minimum with the molecule whole. So a lower structure is missed in a few per cent or more. In 25 cases, 1.3 to 2 times the area moved the energy by 0.02 eV on average (1%), and 0.19 at most. In 27 cases on nine crystalline faces, a slab half as thick again moved it by 0.01 eV on average (1%) and 0.08 at most, but on rutile TiO₂(110) the thickness moved it by up to 0.3 eV (12%).", "notes": ["The energies here count from a higher, metastable form."], "adsorption_energy_eV": {"r²SCAN+rVV10": -0.43, "rev-vdW-DF2": -0.32, "RPBE-D3": -0.21, "HSE06-D3": -0.36, "ωB97M-V": -0.38}, "agreement": "The 5 functionals agree on the sign. They span 0.22 eV, or 51% of r²SCAN+rVV10's value.", "in_r²SCAN+rVV10": {"geometry": {"about": "A bond here is a distance within 0.4 Å of the sum of two covalent radii, or 0.3 Å with H.", "binding": "1 of its N is bonded to 1 Hf of the surface.", "bonds_to_the_surface": {"adsorbate N to surface Hf (which had bonds to 5 O)": {"ang": [2.53], "bond_index_ICOBI": [0.23]}}, "height_of_its_lowest_N_over_the_outermost_O_ang": 1.4, "its_most_changed_bonds_free_and_adsorbed_ang": {"N–N": [[1.092, 1.092]]}, "largest_move_in_the_slab_but_for_H_ang": {"O": 0.08}, "shortest_distance_to_its_periodic_images_ang": 10.06}, "parts_of_the_energy_eV": {"straining_the_slab": 0.04, "straining_the_adsorbate": 0.0, "joining_the_two_in_those_shapes": -0.47}, "rVV10's_term_within_the_whole_eV": -0.14, "bader_charges_e": {"net_on_the_adsorbate's_atoms": -0.02, "at_its_closest_bonds_before_and_after": {"adsorbate N": [0.0, -0.14], "surface Hf (which had bonds to 5 O)": [2.65, 2.67]}}, "dipole_of_the_free_adsorbate_debye": 0.0, "shift_of_the_vacuum_level_on_adsorption_eV": -0.27, "vibrations": {"about": "Harmonic and unscaled. The slab is fixed. Modes against the surface are rough, and those under 100 cm⁻¹ aren't listed.", "free_per_cm": [2430], "adsorbed_per_cm": [2421, 265, 172, 148], "change_of_zero_point_energy_on_adsorption_eV": 0.04}, "other_relaxed_structures": [{"binding": "1 of its N is bonded to 1 Hf of the surface.", "closest_bonds": ["adsorbate N to surface Hf (which had bonds to 5 O), 2.59 Å"], "energy_from_the_same_zero_eV": -0.29}], "structure": {"about": "In Å, from the slab's nearest atom, with z along the outward normal.", "cell_ang": [[10.179, 0.0, 0.0], [0.0, 10.368, 0.0], [0.0, 0.0, 27.0]], "adsorbate": ["N -0.79 -1.13 2.12", "N -0.96 -1.41 3.16"], "nearest_atoms_of_the_slab": ["Hf 0.00 0.00 0.00", "O -1.21 1.35 0.86", "O 1.60 -1.24 0.56", "O -1.21 -3.93 0.86", "O -3.54 -1.26 0.59", "Hf -2.36 -2.63 -0.25", "O -0.79 -1.53 -1.13", "O 1.26 1.28 -0.79", "O -1.10 0.98 -1.72", "Hf 2.74 -2.63 -0.26"]}}, "orbital_levels_from_the_vacuum_eV": {"about": "A thin slab's edges differ from a thick crystal's, and may be those of either face. An empty level within 1.2 eV of the vacuum is left out.", "r²SCAN+rVV10": {"clean_slab_over_the_whole_zone": {"highest_filled": -7.39, "lowest_empty": -3.16}, "free_adsorbate": {"highest_filled": -10.7, "lowest_empty": -1.54}, "with_the_adsorbate_on_the_mesh": {"highest_filled": -7.13, "lowest_empty": -3.36, "shares_of_those_on_the_adsorbate": [0.0, 0.66]}}, "HSE06": {"clean_slab_over_the_whole_zone": {"highest_filled": -8.09, "lowest_empty": -2.76}, "free_adsorbate": {"highest_filled": -11.78}, "with_the_adsorbate_on_the_mesh": {"highest_filled": -7.82, "lowest_empty": -2.79, "shares_of_those_on_the_adsorbate": [0.0, 0.58]}}}, "runs_below": "They are those on the slab with its adsorbate, and any that ran out of memory. The references' had like inputs, and are left out with their warnings. The first steps were stopped after six on purpose, which the DFT code can call a failure.", "run_times": ["search for poses with the learned potential PET-MAD-S 1.6.0 and D3 (98 atoms): 642 s on 16 vCPUs (AMD EPYC).", "r²SCAN+rVV10 first steps from several poses in the DFT code, 2 runs (98 atoms): 437 to 630 s each on 8 vCPUs (Intel Xeon).", "r²SCAN+rVV10 forces at displaced structures, for vibrations, in the DFT code (98 atoms): 535 s on 8 vCPUs (Intel Xeon).", "r²SCAN+rVV10 single point, 2 runs (98 atoms): 283 to 536 s each on 8 vCPUs (AMD EPYC, Intel Xeon).", "rev-vdW-DF2 and RPBE single points (98 atoms): 50 s on 8 vCPUs (Intel Xeon).", "HSE06 single point (98 atoms): 794 s on 8 vCPUs (Intel Xeon).", "ωB97M-V single point (98 atoms): 3,372 s on 8 vCPUs (Intel Xeon)."]}